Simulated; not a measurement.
{"formula": "Cs2SeI4", "space_group": "I4/mmm", "property": "band gap", "method": {"name": "HSE06, without phonons or spin–orbit coupling, but for the values that name the coupling", "program": "dft", "known_error": "In our tests on 150 semiconductors to which it gave 1 to 4 eV, HSE06 missed the measured gap by 0.3 eV on average, and was up to about 1 eV too narrow in ionic ones."}, "notes": ["HSE06's band edges were sought on its k-mesh, at points where the ground state's bands lie at or near their edges, and where its own levels pointed to a narrower gap. So a place that symmetry doesn't fix is usually taken from those bands, and is only rough.", "The change that spin–orbit coupling makes to the gap is from HSE06 made self-consistent with it.", "Coordinates of k are in the reciprocal axes of the conventional cell."], "values": {"band_gap_eV": 2.39, "gap_type": "indirect", "valence_top_at": "zone-boundary point k = (0.5, 0.5, 0.5)", "conduction_bottom_at": "near k = (0.48, 0, 0.07)", "least_direct_gap_eV": 2.47, "least_direct_gap_at": "near k = (0.48, 0, 0.07)", "band_gap_with_spin_orbit_eV": 2.35, "least_direct_gap_with_spin_orbit_eV": 2.39}, "structure": {"cell": {"a": 8.284, "c": 10.143}, "sites": [["Cs", "4d", 0, 0.5, 0.25], ["Se", "2a", 0, 0, 0], ["I", "8h", 0.2417, 0.2417, 0]], "relaxed_in": "r²SCAN+rVV10", "starting_structure": "a calculated one from the Alexandria database"}, "ground_state": {"method": "r²SCAN+rVV10", "program": "dft", "energy_above_hull_meV_per_atom": 54, "band_gap_eV": 1.68, "band_gap_with_spin_orbit_eV": 1.66, "magnetic_order": "none"}, "run_times": {"this_property": ["HSE06 single point with band energies, 2 runs (7 atoms): 12 s (16 k-points, bands at 2 k-points) and 18 s (3×3×3 k-mesh, bands at 5 k-points) on 16 vCPUs (Intel Xeon).", "HSE06+SOC single point with band energies (7 atoms, 16 k-points, bands at 2 k-points): 64 s on 16 vCPUs (Intel Xeon).", "Together these used 25 vCPU-minutes."]}}